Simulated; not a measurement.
{"formula": "PdAsSe", "space_group": "P2_1/c", "property": "Bader charges", "method": {"name": "r²SCAN, with Bader's analysis of the density", "program": "our DFT code", "known_error": "In our tests on over 100 crystals, our DFT code's and VASP's mean charges of an element differed by 0.01 e in the median, and by about 0.3 e at most, in perchlorates, where our DFT code's match a calculation with all the electrons."}, "notes": ["A Bader charge is not an oxidation state: in a salt it's usually smaller, and in an alloy it also counts how the atoms share the space.", "Our own script averages the atoms' charges, and gives any maximum of the density on a bond between two like atoms of a non-metal or metalloid to those atoms.", "Electrons between the atoms, as in an electride, count as an atom's unless the density has a maximum there."], "caution": "The crystal's structure or ground state is in some doubt; see the notes after the results.", "values": {"mean_charges_e": {"Pd": 0.05, "As": 0.27, "Se": -0.32}, "mean_basin_volumes_Å3": {"Pd": 17.4, "As": 19.5, "Se": 23.0}}, "structure": {"cell": {"a": 6.361, "b": 6.112, "c": 6.309, "beta": 102.69}, "sites": [["Pd", "4e", 0.244, 0.0072, 0.2516], ["As", "4e", 0.1422, 0.1203, 0.8571], ["Se", "4e", 0.3455, 0.6156, 0.1613]], "relaxed_in": "r²SCAN", "starting_structure": "a calculated one from the Alexandria database"}, "ground_state": {"method": "r²SCAN", "program": "our DFT code", "energy_above_hull_meV_per_atom": 19, "magnetic_order": "none"}, "notes_on_the_results": {"notes": ["The remaining notes are on the crystal's structure and ground state.", "The crystal lies 19 meV per atom above another structure of this formula, a measured one (COD 9012263) in space group P2_13."]}, "run_times": {"this_property": ["Our DFT code, r²SCAN single point with Bader charges (12 atoms, 360 k-points): 25 s on 16 vCPUs (Intel Xeon)."]}}